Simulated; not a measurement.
{"formula": "Sr2Sc2Bi2P", "space_group": "I4/mmm", "property": "optical response and colour of a metal", "method": {"name": "r²SCAN+rVV10", "program": "dft", "known_error": "In our tests on 21 metals, its reflectance near 633 nm missed the measured one by 4 percentage points in the median, but by 19 to 28 in copper, TiN and AuAl₂, and in an earlier test by 38 in VN."}, "notes": ["The spectrum is that of independent particles, without local fields or spin–orbit coupling. The free electrons' damping isn't calculated, but taken as 0.1 eV. The transitions between bands are smeared by 0.1 eV, and their lifetimes, which would smooth peaks and dips, are left out.", "A reflectance is a flat surface's at normal incidence, and the colour is that of its mirror reflection in daylight. They and ε are means over polarisations. The film is free-standing and has that mean ε, and the sunlight is AM1.5G. The sphere is far smaller than the wavelength, and a value for a range is a mean over photon energy.", "The lowest plasmon is taken as the first energy at which ε₁ rises through zero with an ε₂ under 2, or under 5 if that zero is sharp. The strongest peak of energy loss can lie far higher. Over 8 eV ε₁ often grazes zero, so the plasmon can be many eV wide, and another zero could have counted. Its energy hasn't been tested against measurement."], "values": {"unscreened_plasma_energy_of_free_electrons_eV": 2.15, "least_unscreened_plasma_energy_over_polarisations_eV": 0.99, "polarisation_of_plasmon_and_onset": "across c", "lowest_plasmon_eV": 13.07, "interband_onset_eV": null, "reflectance_percent": {"450 nm": 45, "550 nm": 37, "633 nm": 39, "650 nm": 38}, "permittivity_at_633_nm": {"ε1": 10, "ε2": 11}, "interband_ε2": {"0.5 eV": 13, "0.75 eV": 5.8, "1 eV": 5.8, "1.25 eV": 7.7, "1.5 eV": 8.4, "2 eV": 11, "3 eV": 12, "5 eV": 6.4}, "colour_CIELAB": {"L*": 68, "a*": 2, "b*": -6, "C*": 7}, "sunlight_absorbed_by_an_opaque_piece_percent": 62, "daylight_through_a_10_nm_film_percent": 36, "width_of_hyperbolic_range_eV": 0.0, "absorption_of_a_small_sphere_in_water_um2_per_um3": {"400 to 700 nm": 12, "700 to 1350 nm": 5.1}, "mean_interband_ε2_from_800_to_2500_nm": 7.4}, "structure": {"cell": {"a": 4.951, "c": 17.056}, "sites": [["Sr", "4e", 0, 0, 0.1723], ["Sc", "4c", 0, 0.5, 0], ["Bi", "4e", 0, 0, 0.3743], ["P", "2a", 0, 0, 0]], "relaxed_in": "r²SCAN+rVV10", "starting_structure": "a calculated one from the Alexandria database"}, "ground_state": {"method": "r²SCAN+rVV10", "program": "dft", "energy_above_hull_meV_per_atom": 33, "magnetic_order": "none"}, "notes_on_the_results": {"notes": ["The free electrons' plasma energy is 2.15 eV (2.5 across c and 1.0 along c). The plasmon is given for light polarised across c, where the crystal conducts best. That polarisation's ε₁ first rises through zero at 0.79 eV, but with an ε₂ of 8.4 that is too damped to count as a plasmon. The lowest zero that is sharp, or has little loss, is the plasmon at 13.07 eV. By axis, the lowest plasmons are: none under 8 eV (a zero at 0.79 eV is too damped) across c and 5.93 eV (a zero at 0.28 eV is too damped) along c.", "Up to 8 eV, the mean ε₂ of the transitions between bands has local peaks of 16 at 2.6 eV and 4.9 at 6.3 eV. For light polarised across c, the ε₂ of the transitions between bands is already over 1 at 0.3 eV, the lowest energy that is looked at, so no onset is given. A clear window, in which it stays under 1 just above the plasmon, is looked for only where the plasmon lies under 5 eV.", "At 633 nm, depending on the polarisation, it reflects 40% across c and 36% along c, a contrast of 4 points.", "Between 0.5 and 5 eV, a small sphere of it in water absorbs with its most prominent peak at 0.74 eV, where its cross-section for each volume is 6.7 μm² per μm³ and ε is −2.2 + 8.7i for the polarisation that absorbs most. By 5 eV that cross-section has risen further, to 81. The sphere's plasmon needs ε₁ near −3.5 and a small ε₂.", "From 5.94 eV to 6.57 eV, ε₁ is negative for one polarisation and positive for another, and that is the widest of several such stretches. But to count as hyperbolic it has to be larger in size than ε₂ in both, and no such range is 0.05 eV wide. Within that stretch it comes nearest at 6.31 eV, where ε is −1.5 + 5.3i across c and 1.1 + 3.9i along c."]}, "run_times": {"this_property": ["r²SCAN+rVV10 single point with independent-particle optics (7 atoms, 288 k-points, 144-point k-mesh for the optics, 118 bands, k·p interpolation between the k-points): 49 s on 4 vCPUs (AMD EPYC)."]}}